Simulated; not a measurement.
{"formula": "Sr3Fe2O8", "space_group": "C2/m", "property": "surface energy and band edges", "of": {"face": "(1 1 0)", "terminations": ["Sr, with Sr at 0.96 Å and O at 1.08 Å beneath it as cut", "Sr, with O at 0.12 Å beneath it as cut"]}, "method": {"name": "r²SCAN on a slab", "program": "dft"}, "notes": ["The slab's two sides differ, so its energy and stress are their means, and any pair of numbers is in the order of the terminations.", "The slab is bare and stoichiometric. A learned potential (PET-OMat) chose its cut and starting positions, from which r²SCAN relaxed it, with its middle held.", "The remaining notes are on the crystal's structure and ground state.", "r²SCAN can choose the wrong magnetic order, or give one to a crystal that really has none."], "caution": "Some of these results are doubtful; see the notes after them.", "structure": {"cell": {"a": 9.439, "b": 5.522, "c": 7.463, "beta": 113.95}, "sites": [["Sr", "2a", 0, 0, 0], ["Sr", "4i", 0.2061, 0, 0.6152], ["Fe", "4i", 0.4071, 0, 0.2152], ["O", "4i", 0.2648, 0, 0.2972], ["O", "4i", 0.3017, 0, 0.9687], ["O", "8j", 0.0297, 0.2611, 0.311]], "relaxed_in": "r²SCAN", "starting_structure": "a calculated one from the Alexandria database", "slab": {"atoms": 130, "thickness_A": 23.3, "surface_cell": {"a": 7.46, "b": 10.87, "gamma": 70.5}}}, "values": {"mean_surface_energy_J_per_m2": null, "ionisation_energy_eV": null, "electron_affinity_eV": null}, "ground_state": {"method": "r²SCAN", "program": "dft", "energy_above_hull_meV_per_atom": 59, "magnetic_order": "antiferromagnetic"}, "notes_on_the_results": {"notes": ["More than 3.5 Å below the face, neighbouring atoms move 0.6 Å against each other as the slab relaxes, so it may no longer be a piece of this crystal. So its figures are unreliable, and none is given as a value.", "The cut breaks 26.2 Sr–O (2.58 to 2.95 Å) bonds per nm², besides 5.2 Sr–O (3.29 Å) contacts, for the two new faces together.", "In r²SCAN+U (U = 2.5 eV on Fe) the crystal has a gap of 0.39 eV. Here it's relaxed and cut without the U, which our slabs keep only for closed shells, or for magnets with a clear gap. The slab's d or f electrons may still have settled in other orbitals than the crystal's, which isn't checked directly.", "The remaining notes are on the crystal's structure and ground state.", "The crystal's relaxation began in space group R-3m with 13 atoms in the primitive cell, and didn't keep that symmetry.", "Without a U, the gap in r²SCAN of a compound with moments on an open d shell can be several times too narrow."], "on_the_method": {"known_error": "None applies, since it gives no value."}}, "run_times": {"this_property": ["The learned potential PET-OMat, first guess at the structure, which DFT may not use (26 atoms): 10 s on 4 vCPUs (AMD EPYC).", "The learned potential PET-OMat, screening and relaxations of candidate slabs, 4 runs: from 3.5 min (at most 96 atoms, 1 face) to 8.6 min (at most 200 atoms, 4 faces) on 16 vCPUs (AMD EPYC), summing to 24 min.", "r²SCAN relaxation in a fixed cell, 8 runs (spin-polarised, cell with vacuum): from 4.3 min (52 atoms, 12 k-points, 9 steps) to 37 min (182 atoms, 6 k-points, 10 steps) on 16 vCPUs (Intel Xeon), summing to 2.0 h.", "r²SCAN relaxation in a fixed cell (130 atoms, 20 k-points, spin-polarised, cell with vacuum, 18 steps): 37 min on 32 vCPUs (Intel Xeon).", "r²SCAN single point, 14 runs (spin-polarised): from 64 s (26 atoms, 96 k-points) to 12 min (130 atoms, 12 k-points, cell with vacuum) on 16 vCPUs (Intel Xeon), summing to 67 min.", "r²SCAN single point, 2 runs (130 atoms, 40 k-points, spin-polarised, cell with vacuum): 13 to 34 min each on 32 vCPUs (Intel Xeon).", "r²SCAN single point with band energies, 3 runs (spin-polarised, cell with vacuum): from 4.8 min (78 atoms, 18 k-points, bands at 18 k-points) to 27 min (182 atoms, 6 k-points, bands at 14 k-points) on 16 vCPUs (Intel Xeon), summing to 46 min.", "r²SCAN single point with band energies, 2 runs (13 atoms, bands at 1 k-point, spin-polarised): 23 s (48 k-points) and 38 s (108 k-points) on 4 vCPUs (Intel Xeon).", "HSE06 single point with band energies (13 atoms, 48 k-points, bands at 3 k-points, spin-polarised): 98 s on 16 vCPUs (Intel Xeon).", "HSE06 single point, 2 runs (6 k-points, spin-polarised, cell with vacuum): 7.0 min (52 atoms) and 23 min (78 atoms) on 16 vCPUs (Intel Xeon).", "Together these used 122 vCPU-hours.", "These runs were for 4 cuts of its faces together."]}}